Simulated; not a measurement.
{"reaction": "SiMe2Cl2 → SiMeCl2 + Me", "what": "Loss of Me from dichlorodimethylsilane as a radical, in the gas", "ligands": {"Me": "methyl"}, "about": "Each species is calculated as one uncharged molecule in vacuum, in its lowest form found, whatever its form in a real solid, liquid or vapour. Molecules are chosen to fill series, and some have never been made.", "series": ["Loss of Me from MMe2Cl2 as a radical, in the gas", "Loss of X from SiCl2X2 as a radical, in the gas", "Loss of Me from SiMe2Z2 as a radical, in the gas", "Loss of Me from SiMeₙCl₄₋ₙ as a radical, in the gas"], "method": {"program": "The DFT code, in Gaussian basis sets, with all electrons and scalar relativity (X2C).", "structures": "Shapes, conformers and spins were searched with the learned potential OrbMol-v2. The lowest few of each spin were then relaxed in PBE0-D3(BJ), which also gave the harmonic vibrations. That used x2c-TZVPPall on C and H, and the energies' basis on other atoms.", "energies": "Single points on those structures, each with a search for lower electronic states, in x2c-TZVPPall (quadruple zeta from K on) with added diffuse functions, and with no counterpoise correction. Open shells are unrestricted, and so is a singlet where that lowers it. Each species has the spin that is lowest in ωB97M-V, which is the main method. ωB97M(2) is a double hybrid.", "CCSD(T)": "On restricted Hartree–Fock orbitals, in x2c-TZVPPall, plus MP2's change on going to x2c-QZVPPall with added diffuse functions. Hf to Hg instead have cc-pwCVTZ-PP and cc-pwCVQZ-PP, with core potentials. The valence is correlated, with any shells just under it, and the rest is frozen. It isn't extrapolated to a complete basis.", "thermal_terms": "An ideal gas at 1 bar, of rigid rotors with PBE0-D3(BJ)'s unscaled harmonic vibrations. The entropy of modes under about 100 cm⁻¹ is damped by Grimme's formula. Only one conformer counts, so entropies and free energies of floppy molecules are rough. All the methods share these terms, and the spin–orbit shift.", "charges_and_bond_orders": "Intrinsic charges and spin populations come from the DFT code's own form of intrinsic atomic orbitals, and bond orders are Wiberg–Mayer indices in similar orbitals.", "spin_orbit_coupling": "Only degenerate radicals' first-order lowering is counted, from their PBE0 orbitals, or for a free atom from the DFT code's built-in PBE atom."}, "check_against_measurements": "On 36 measured main-group bond enthalpies (nearly all to H, halogens or alkyls, and none of them to Ga or In), ωB97M-V is off by a mean of 10 kJ/mol (3.1%), and passes the marks that were set beforehand. Its changes between like molecules are 18% off, and 40 of the 40 clear ones have the right sign. The other methods' mean errors are PBE0-D3(BJ) 4.7% on 39, r²SCAN-D4 5.4% on 39, ωB97M(2) 3.3%, CCSD(T) 3.3% on 38. Cases that the two ωB97M functionals were probably fitted to don't count for those.", "check_of_the_search": "Of 139 random reactions that were searched again, with 2.5 times the effort and other random starts, 0 of 263 species and 2 of 32 saddles came out over 4 kJ/mol lower. The largest fall in a barrier was 41 kJ/mol (13%). The reaction enthalpies moved by a mean of 0.1 kJ/mol (0.04%). That leaves out 1 whose repeat hadn't ended.", "products_less_reactants": {"enthalpy_at_298_K_kJ_per_mol": {"ωB97M-V": 398.7, "PBE0-D3(BJ)": 377.0, "r²SCAN-D4": 359.8, "ωB97M(2)": 398.4, "CCSD(T)": 389.7}, "agreement": "The 5 values agree on its sign. They span 39 kJ/mol, or 10% of ωB97M-V's.", "its_parts_kJ_per_mol": {"ωB97M-V electronic energy": 413.9, "spin–orbit shift": 0.0, "PBE0-D3(BJ) zero-point energy": -20.4, "heating to 298 K": 5.3}, "PBE0-D3(BJ)_entropy_at_298_K_J_per_mol_K": 170, "ωB97M-V_Gibbs_energy_at_1_bar_kJ_per_mol": {"298 K": 348, "500 K": 313, "700 K": 279}, "D3(BJ)_dispersion's_part_of_PBE0's_value_kJ_per_mol": 7.9}, "the_broken_bond_in_PBE0-D3(BJ)": {"ligand": "Me", "distances_Å": {"Si–C": 1.85}, "bond_order": 0.89, "relaxed_force_constant_N_per_m": 305, "ligand's_intrinsic_charge_e": -0.26, "ligand's_Bader_charge_e": -0.67, "electronic_energy_to_part_the_unrelaxed_fragments_kJ_per_mol": 425, "their_relaxation_afterwards_kJ_per_mol": {"the rest": -1, "the ligand": -33}}, "ceilings_on_the_rate": {"method": "A rough ceiling, as no path was searched: the equilibrium constant, times the rate at which the two products would rejoin if every collision of hard spheres 5 Å across did so, and at most kT/h. A barrier to rejoining, a change of spin or the need to line up makes the real rate lower, perhaps by powers of ten. It's the forward rate alone, in the high-pressure limit, so a small molecule at a reactor's pressure can be far slower, and a surface far faster. The rates aren't checked against measurements, and an error of 10 kJ/mol changes one 8-fold at 300 °C. The methods share their entropies, whose error can be tenfold too, and isn't in the spread.", "200 °C": {"log10_of_the_rate_per_s": {"ωB97M-V": -25.1, "PBE0-D3(BJ)": -22.7, "r²SCAN-D4": -20.8, "ωB97M(2)": -25.0, "CCSD(T)": -24.1}, "spread_across_methods_in_powers_of_ten": 4.3, "in_ωB97M-V": {"set_by": "the products' parting", "ΔH_kJ_per_mol": 399, "log10_of_the_prefactor_of_exp(−ΔH/RT)_per_s": 19.0}}, "300 °C": {"log10_of_the_rate_per_s": {"ωB97M-V": -17.4, "PBE0-D3(BJ)": -15.4, "r²SCAN-D4": -13.9, "ωB97M(2)": -17.4, "CCSD(T)": -16.6}, "spread_across_methods_in_powers_of_ten": 3.5, "in_ωB97M-V": {"set_by": "the products' parting", "ΔH_kJ_per_mol": 399, "log10_of_the_prefactor_of_exp(−ΔH/RT)_per_s": 18.9}}, "400 °C": {"log10_of_the_rate_per_s": {"ωB97M-V": -12.1, "PBE0-D3(BJ)": -10.4, "r²SCAN-D4": -9.0, "ωB97M(2)": -12.0, "CCSD(T)": -11.4}, "spread_across_methods_in_powers_of_ten": 3.0, "in_ωB97M-V": {"set_by": "the products' parting", "ΔH_kJ_per_mol": 398, "log10_of_the_prefactor_of_exp(−ΔH/RT)_per_s": 18.8}}}, "species": [{"species": "SiMe2Cl2", "name": "dichlorodimethylsilane", "formula": "C2H6Cl2Si", "spin": "singlet", "starts_relaxed": {"by the learned potential": 16, "by DFT, until clearly higher": 1}, "in_PBE0-D3(BJ)": {"bonds_to_the_centre": [{"ligand": "Me", "count": 2, "distances_Å": {"Si–C": 1.849}, "bond_order": 0.89, "relaxed_force_constant_N_per_m": 306, "ligand's_intrinsic_charge_e": -0.26}, {"ligand": "Cl", "count": 2, "distances_Å": {"Si–Cl": 2.059}, "bond_order": 0.88, "relaxed_force_constant_N_per_m": 268, "ligand's_intrinsic_charge_e": -0.34}], "angles_degrees": {"C–Si–C": [115], "C–Si–Cl": [109], "Cl–Si–Cl": [108]}, "centre's_charge_e": {"intrinsic": 1.2, "Bader": 2.88}, "dipole_moment_D": 2.41, "highest_filled_level_eV": -8.64, "orbital_gap_eV": 8.3, "zero_point_energy_kJ_per_mol": 203.6, "entropy_at_298_K_J_per_mol_K": 359, "strongest_harmonic_infrared_bands_[cm⁻¹,km/mol]": [[547, 119], [810, 75], [836, 128], [862, 86], [1280, 63]], "atoms_Å": "Si 0.000 0.000 0.000; C 0.774 -0.042 -1.679; H 0.045 -0.366 -2.423; H 1.137 0.951 -1.952; H 1.616 -0.735 -1.693; C -1.443 1.147 0.153; H -1.139 2.171 -0.071; H -1.846 1.118 1.166; H -2.232 0.855 -0.543; Cl 1.432 0.557 1.372; Cl -0.620 -1.903 0.484"}}, {"species": "SiMeCl2", "name": "dichloro(methyl)silicon", "formula": "CH3Cl2Si", "spin": "doublet", "⟨S²⟩_in_ωB97M-V": 0.751, "starts_relaxed": {"by the learned potential": 24, "by DFT, until clearly higher": 3}, "in_PBE0-D3(BJ)": {"bonds_to_the_centre": [{"ligand": "Me", "count": 1, "distances_Å": {"Si–C": 1.863}, "bond_order": 0.92, "relaxed_force_constant_N_per_m": 276, "ligand's_intrinsic_charge_e": -0.24}, {"ligand": "Cl", "count": 2, "distances_Å": {"Si–Cl": 2.059}, "bond_order": 0.95, "relaxed_force_constant_N_per_m": 264, "ligand's_intrinsic_charge_e": -0.31}], "angles_degrees": {"C–Si–Cl": [109], "Cl–Si–Cl": [109]}, "centre's_charge_e": {"intrinsic": 0.85, "Bader": 2.14}, "centre's_intrinsic_spin_population": 0.77, "dipole_moment_D": 2.04, "highest_filled_level_eV": -6.43, "orbital_gap_eV": 3.65, "zero_point_energy_kJ_per_mol": 105.0, "entropy_at_298_K_J_per_mol_K": 335, "strongest_harmonic_infrared_bands_[cm⁻¹,km/mol]": [[481, 36], [556, 139], [715, 53], [778, 19], [802, 53]], "atoms_Å": "Si 0.000 0.000 0.000; C -1.031 0.571 1.443; H -1.492 -0.286 1.935; H -1.811 1.252 1.099; H -0.390 1.093 2.157; Cl 0.882 1.633 -0.891; Cl 1.478 -1.261 0.681"}}, {"species": "Me", "name": "methyl radical", "formula": "CH3", "smiles": "[CH3]", "spin": "doublet", "⟨S²⟩_in_ωB97M-V": 0.753}], "run_times": ["search over shapes, conformers and spins, with the learned potential OrbMol-v2, 3 runs (4 to 11 atoms): 14 to 35 s each on 4 vCPUs (AMD EPYC).", "PBE0-D3(BJ) relaxations and vibrations, in the DFT code, 3 runs (4 to 11 atoms): 14 to 155 s each on 4 vCPUs (AMD EPYC, Intel Xeon).", "single points in four functionals, with PBE0's charges and bond orders, in the DFT code, 3 runs (4 to 11 atoms): 15 to 71 s each on 4 vCPUs (AMD EPYC).", "CCSD(T) in a triple-zeta basis, and MP2 in a quadruple-zeta one, in the DFT code (11 atoms): 30 s on 16 vCPUs (AMD EPYC).", "CCSD(T) in a triple-zeta basis, and MP2 in a quadruple-zeta one, in the DFT code (7 atoms): 56 s on 8 vCPUs (AMD EPYC).", "CCSD(T) in a triple-zeta basis, and MP2 in a quadruple-zeta one, in the DFT code (4 atoms): 4 s on 4 vCPUs (AMD EPYC).", "PBE0-D3(BJ) single points of the two unrelaxed fragments, in the DFT code (7 atoms): 5 s on 4 vCPUs (AMD EPYC)."]}